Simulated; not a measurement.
{"formula": "KNaNp2Br8", "space_group": "P-1", "property": "electric field gradients and quadrupole couplings", "method": {"name": "r²SCAN+U (U = 1 eV on Np)", "program": "dft", "known_error": "In our tests on 74 crystals, none a known magnet or with a U, 83 quadrupole couplings lay typically 10% from the measured ones, but small ones can be far off, and in four salts with nearly degenerate d orbitals Fe's Mössbauer splittings were mostly 1.6 to 3 times too large."}, "notes": ["The gradients are for atoms at rest. Vzz is the tensor's principal value of largest size. A coupling is the size of eQVzz/h, for the isotope's tabulated quadrupole moment Q (Stone, IAEA, INDC(NDS)-0833, 2021). A site's number counts its element's sites in the structure's order.", "Spin–orbit coupling is left out, which can move the gradients at and beside Np. In our tests it moved some heavy elements' by next to nothing, and Bi's in Bi₂Se₃ by over half.", "The gradients are those of the magnetic state, whose order, uneven filling of the orbitals or slight distortion can give a site a gradient or an asymmetry that the structure's symmetry forbids. Where it makes a site's atoms differ, the largest is given. An NQR line leaves out the hyperfine field of that order, which would split it.", "The remaining notes are on the crystal's structure and ground state.", "The ground state's moments on neptunium are the spins alone, without the orbital moments that spin–orbit coupling brings. The real moments on neptunium, and their order, may be quite different, or they may vanish.", "With spin–orbit coupling a gap in r²SCAN+U is usually too narrow, so it needn't be nearer the real one than the gap without.", "r²SCAN+U can choose the wrong magnetic order, or give one to a crystal that really has none."], "caution": "Some of these results are doubtful; see the notes after them.", "values": {"sites": {"K": {"Vzz_1e21_V_per_m2": 1.21, "asymmetry": 0.43, "isotope": "39K", "quadrupole_coupling_size_MHz": 1.77, "highest_NQR_line_MHz": 0.91}, "Na": {"Vzz_1e21_V_per_m2": 0.79, "asymmetry": 0.3, "isotope": "23Na", "quadrupole_coupling_size_MHz": 2.0, "highest_NQR_line_MHz": 1.01}, "Np": {"Vzz_1e21_V_per_m2": null}, "Br1": {"Vzz_1e21_V_per_m2": 9.26, "asymmetry": 0.37, "Vzz_axis": "towards a neighbouring Np", "isotope": "79Br", "quadrupole_coupling_size_MHz": 69.1, "highest_NQR_line_MHz": 35.3}, "Br2": {"Vzz_1e21_V_per_m2": 9.15, "asymmetry": 0.36, "Vzz_axis": "towards a neighbouring Np", "isotope": "79Br", "quadrupole_coupling_size_MHz": 68.3, "highest_NQR_line_MHz": 34.9}, "Br3": {"Vzz_1e21_V_per_m2": -14.3, "asymmetry": 0.08, "Vzz_axis": "at 87° to its shortest bond (to Np)", "isotope": "79Br", "quadrupole_coupling_size_MHz": 106, "highest_NQR_line_MHz": 53.3}, "Br4": {"Vzz_1e21_V_per_m2": -11.2, "asymmetry": 0.49, "Vzz_axis": "at 87° to its shortest bond (to Np)", "isotope": "79Br", "quadrupole_coupling_size_MHz": 83.3, "highest_NQR_line_MHz": 43.3}}}, "structure": {"cell": {"a": 6.866, "b": 7.215, "c": 8.987, "alpha": 90.63, "beta": 90.87, "gamma": 92.98}, "sites": [["K", "1a", 0, 0, 0], ["Na", "1b", 0, 0, 0.5], ["Np", "2i", 0.4998, 0.4997, 0.2549], ["Br", "2i", 0.2507, 0.1714, 0.2735], ["Br", "2i", 0.2533, 0.1692, 0.7355], ["Br", "2i", 0.2693, 0.6503, 0.4988], ["Br", "2i", 0.2752, 0.6378, 0.9986]], "relaxed_in": "r²SCAN+U (U = 1 eV on Np)", "starting_structure": "a calculated one from the Alexandria database"}, "ground_state": {"method": "r²SCAN+U", "program": "dft", "energy_above_hull_meV_per_atom": 57, "magnetic_order": "ferromagnetic", "kind_of_order_is_decided_in_this_method": false}, "notes_on_the_results": {"notes": ["In 10²¹ V/m², Vzz comes out as +22.8 (asymmetry 0.92) at Np. That isn't given as a value, since the f shell may be partly filled, and this calculation can't be relied on for which of its orbitals are filled.", "By Löwdin's projections, Br1's p orbital along the axis of Vzz holds 1.78 electrons, and the two across it 1.88 each on average; Br3's p orbital along the axis of Vzz holds 1.88 electrons, and the two across it 1.76 each on average; Br4's p orbital along the axis of Vzz holds 1.87 electrons, and the two across it 1.77 each on average. These counts move charge from anions to cations, so they compare only between sites with like neighbours, and to about 0.03 electron. In our tests an imbalance of under 0.2 electron followed the gradient poorly.", "Where the asymmetry is near 1, Vzz's sign and axis say little.", "The remaining notes are on the crystal's structure and ground state.", "The magnetic order is undecided, since the lowest states are too close to rank with confidence.", "The gap depends on the order: in r²SCAN+U and on the same k-points, another state, with opposed spins and no net moment, has a gap that is 0.06 eV wider.", "The electrons with a U may settle in several states, and this is the lowest that a search found in this cell. An order of f orbitals can distort a crystal far more here than it really does."]}, "run_times": {"this_property": ["r²SCAN+U single point with electric field gradients (12 atoms, 96 k-points, spin-polarised): 39 s on 16 vCPUs (Intel Xeon).", "r²SCAN+U single point (12 atoms, 96 k-points, spin-polarised): 74 s on 16 vCPUs (Intel Xeon).", "Together these used 30 vCPU-minutes."]}}